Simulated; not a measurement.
{"material": "amorphous Si₀.₅Ta₀.₅O₁.₉₃N₀.₂₁ on 4H-SiC", "family": "amorphous insulators on GaN and silicon carbide", "design": {"channel": "4H-SiC", "host": "Ta", "guest": "Si", "share": 0.5, "nitrogen": 0.1}, "what": "band alignment of amorphous Si₀.₅Ta₀.₅O₁.₉₃N₀.₂₁ on 4H-SiC(0001)", "method": "The line-up is the mean of 10 stacks in r²SCAN, and the insulator's edges are the median of 6 vibrating cells in dielectric-dependent PBE0. All were quenched with the learned potential PET-MAD. The channel's edges are HSE06's, with spin–orbit coupling. The code is our DFT code, but for the channel's lattice and spin–orbit shift and the permittivity, which are VASP's. The interfaces are abrupt, with no interlayer. A stack has a gap if r²SCAN gives it over 0.3 eV at its one k-point. The others are averaged in, and the barriers are unsound if they are the majority. The optical permittivity is from r²SCAN in VASP.", "check_against_measurements": {"summary": "Barriers for holes were compared with 18 photoemission values from three groups, mostly of simple oxides on GaN. A change of insulator within one group's values was 0.63 eV off, against 1.03 eV for predicting no change, but among the metal oxides alone it was hardly better than predicting no change. Barriers for electrons failed the same check (1.6 eV off, no better than no change), and oxynitrides, the interface's own dipole and the other properties are unchecked.", "properties": {"barrier for holes": {"bar": "missed, with an error in a change of 0.63 eV, where 0.5 was allowed and predicting no change gives 1.03", "least_change_taken_as_resolved": "0.65 eV"}}, "failed": {"barrier for electrons": "an error in a change of 1.63 eV, against a bar of 0.50 and 1.60 for predicting no change"}}, "known_limit": "Against 12 measured cases on GaN and SiC, ten of this method's conduction edges were within about 0.8 eV, as often high as low. MgO's was about 3 eV too low, and that of an oxide of Al and Ti 1.5 eV too high. So a change in the barrier for electrons between insulators was no better than predicting none.", "caveats": ["By our own rule, a cell is partly crystallised if its cations' strongest Bragg peak is over half a perfect crystal's. Glassy ones have 0.15 to 0.4 of it, and some lie between.", "The hybrid's gaps of these glasses can miss those of real films by about 2 eV either way. Silica's is 9.9 eV against a measured 8.9 (Afanas'ev and Stesmans, 2000), and MgO's barriers on GaN are 2.3 eV for holes and 0.1 for electrons, against a measured 1.2 and 2.8 (Supardan and colleagues, 2019)."], "against_photoemission": "This very pair wasn't compared. In the check's SiO₂ on 4H-SiC, the insulator's conduction edge over the channel's valence edge is 0.13 eV above one group's measured value, and the barrier for holes is 0.88 eV above one group's measured value. Nitrogen moves the valence edge, and this design may miss by another amount.", "percent_of_stacks_with_a_gap": 90.0, "channel_gap_ev": 3.137, "values": {"electron_barrier_ev": 0.927, "hole_barrier_ev": 2.089, "insulator_gap_ev": 6.152, "density_g_cm3": 4.773, "optical_permittivity": 3.144}, "standard_errors_of_sampling": {"electron_barrier_ev": 0.17, "hole_barrier_ev": 0.15, "insulator_gap_ev": 0.096, "density_g_cm3": 0.083, "optical_permittivity": 0.05}, "partly_crystallised_but_counted_with_the_rest": {"stacks": "0 of 10", "cells_of_the_glass": "0 of 6"}, "definitions": "The barrier for holes is the channel's valence edge less the insulator's, and that for electrons is the insulator's conduction edge less the channel's. By our own rule, the glass's valence edge passes over one filled level for every 20 anions, which in oxides usually puts it 0.2 to 0.7 eV under the highest, and with nitrogen can put it further. Its conduction edge passes over up to as many empty levels that are spread over fewer than ten atoms.", "run_times": ["r²SCAN and HSE06 on the channel's crystal in our DFT code (8 atoms): 8 s on 16 vCPUs (Intel Xeon).", "melt, quench and vibrations of the glass with PET-MAD, 6 runs (107 atoms): 2,102 to 2,209 s each on 4 vCPUs (AMD EPYC).", "r²SCAN relaxation of the glass in our DFT code, 6 runs (107 atoms): 176 to 230 s each on 16 vCPUs (AMD EPYC, Intel Xeon).", "levels of the glass in our DFT code, once with HSE06 and twice with dielectric-dependent PBE0, 6 runs (107 atoms): 232 to 495 s each on 16 vCPUs (AMD EPYC, Intel Xeon).", "melt and quench of the insulator on the channel with PET-MAD, 10 runs (280 atoms): 1,139 to 3,876 s each on 16 vCPUs (AMD EPYC).", "r²SCAN relaxation of the stack in our DFT code, 10 runs (376 atoms): 168 to 391 s each on 16 vCPUs (AMD EPYC)."]}